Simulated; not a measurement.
{"material": "amorphous Si₅₀Na₃₅K₁₅ oxide", "nominal_atomic_percent": {"K": 6.67, "Na": 15.56, "O": 55.56, "Si": 22.22}, "how_its_cells_were_made": "The learned potential PET-MAD-S 1.6 cooled 6 melts of about 99 atoms (starting temperature 3500 to 3800 K) at 76 to 84 K/ps, with its pressure corrected to DFT's, to 45% of their starting temperature, and then to 300 K in a few ps. VASP, in r²SCAN+rVV10 without spin, then relaxed each glass's atoms and volume at 0 K. Springs kept the hot anions from pairing. So fast a quench leaves more disorder than a real glass has, and the composition may really crystallise or unmix.", "cell": "Number 5 of 6. One cell's values scatter about the glass's.", "atoms_in_the_cell": {"K": 7, "Na": 15, "O": 55, "Si": 22}, "structure": {"method": "A learned potential's quench, last relaxed in r²SCAN+rVV10 by our DFT code.", "cubic_cell_side_angstrom": 11.279, "positions_angstrom": {"K": [[1.65, 2.38, 5.84], [9.8, 5.76, 7.34], [4.67, 1.98, 3.64], [5.52, 11.14, 0.97], [10.79, 3.93, 10.22], [7.27, 8.8, 7.71], [8.23, 0.76, 10.1]], "Na": [[1.73, 6.66, 9.82], [3.85, 6.26, 1.37], [2.51, 3.49, 0.93], [9.23, 2.91, 6.45], [7.28, 4.94, 9.45], [0.64, 5.51, 4.64], [6.01, 8.28, 10.65], [9.96, 0.98, 1.76], [11.05, 9.77, 0.43], [3.09, 9.13, 9.13], [1.19, 11.04, 3.64], [7.12, 10.33, 4.32], [6.75, 6.88, 2.77], [6.52, 1.92, 6.53], [4.22, 5.25, 4.53]], "O": [[10.17, 8.44, 7.34], [3.77, 9.44, 2.29], [5.11, 4.45, 8.62], [1.48, 7.2, 6.45], [6.99, 9.2, 2.39], [3.44, 0.18, 8.9], [7.55, 4.19, 7.15], [0.21, 6.78, 2.81], [7.39, 5.38, 4.75], [4.74, 3.09, 10.8], [4.86, 9.59, 4.73], [8.23, 3.72, 2.86], [2.8, 10.45, 0.13], [5.57, 3.55, 5.4], [2.56, 8.43, 4.33], [10.37, 0.55, 3.84], [0.6, 9.5, 5.62], [3.16, 0.36, 5.16], [6.85, 4.46, 0.6], [6.42, 2.31, 1.5], [8.18, 7.84, 0.49], [2.41, 4.86, 5.85], [5.86, 6.95, 8.92], [9.64, 8.71, 2.51], [3.84, 8.05, 11.21], [10.76, 7.19, 0.33], [4.44, 4.21, 1.91], [1.81, 1.47, 10.65], [9.25, 10.0, 5.46], [3.38, 6.35, 7.99], [8.96, 6.19, 2.99], [0.89, 8.77, 9.21], [5.89, 10.48, 9.45], [10.16, 7.59, 4.88], [0.75, 0.19, 1.44], [3.2, 1.39, 1.61], [0.98, 5.25, 8.17], [1.65, 5.68, 0.78], [5.57, 5.94, 6.49], [3.09, 2.74, 8.76], [4.66, 7.16, 3.35], [5.52, 1.77, 8.65], [8.99, 2.67, 0.51], [10.39, 10.74, 8.62], [9.94, 4.45, 4.85], [9.1, 6.01, 9.91], [10.57, 0.88, 6.37], [1.57, 8.35, 1.26], [1.11, 1.12, 8.12], [9.56, 8.64, 9.8], [3.08, 9.4, 6.69], [8.78, 10.49, 0.78], [9.92, 2.1, 8.59], [8.09, 1.0, 5.35], [5.16, 11.04, 6.93]], "Si": [[3.02, 9.02, 0.88], [6.54, 4.66, 6.0], [10.76, 0.92, 7.99], [5.04, 0.16, 8.54], [1.95, 8.59, 5.82], [4.98, 6.01, 8.02], [4.62, 3.05, 9.18], [8.33, 9.18, 1.54], [7.83, 3.28, 1.36], [8.7, 4.84, 3.94], [4.01, 10.51, 5.84], [9.36, 7.3, 10.74], [2.06, 5.75, 7.13], [2.13, 0.57, 0.77], [10.38, 8.91, 5.81], [9.54, 0.39, 5.15], [10.03, 7.36, 3.26], [4.06, 8.58, 3.66], [5.47, 3.56, 0.92], [0.78, 6.91, 1.26], [2.32, 1.35, 9.14], [10.72, 9.13, 8.76]]}}, "density": {"method": "The volume that VASP's r²SCAN+rVV10 gave after the learned potential's quench.", "known_error": "It was 4% from the measured density (root mean square) in 45 oxide glasses and dense films.", "g_per_cm3": 2.45}, "thermal_conductivity": {"method": "Calculated by the harmonic theory of Allen and Feldman, in r²SCAN+rVV10 without spin, by our plane-wave PAW DFT code. That relaxed the cell's atoms again at its volume, to 0.003 eV/Å, and found its force constants by perturbation theory, at 500 eV and Γ. They were interpolated to 4×4×4 wavevectors, with the long-ranged forces of the Born charges. A mode's diffusivity sums its couplings to the others by the heat flux, and we gave that sum's delta function a Gaussian's standard deviation of 1.2 meV, which is four spacings of the lower half of the modes. The modes have Bose–Einstein statistics, and the structure is frozen at every temperature. Anharmonicity, the long free paths of sound waves, any electrons' heat and a film's interfaces are left out.", "known_error": "It usually reads low, and it failed its check on films. For about 55 bulk oxide glasses at room temperature, it gave a median 0.8 of the measured value, and 0.65 to 1.1 for eight in ten. About a quarter of those were measured as diffusivities, which we multiplied by our own heat capacities. For 19 oxide and nitride films the median was 0.8 too, but that range was 0.5 to 1.6, and it predicted the changes between one laboratory's films no better than assuming none. In–Zn and In–Ga–Zn oxides read 0.45 to 0.75, and no oxide of Hf or Zr could be checked. Other temperatures are nearly unchecked, and the cold values can be much lower still, as Si₃N₄'s was at 100 K.", "at_300_k_w_per_m_k": 0.694, "along_x_y_and_z_at_300_k_w_per_m_k": [0.635, 0.648, 0.801], "by_temperature_w_per_m_k": {"100 K": 0.416, "150 K": 0.532, "200 K": 0.606, "250 K": 0.657, "300 K": 0.694, "400 K": 0.746, "500 K": 0.778, "600 K": 0.799}}, "dielectric_response": {"method": "Perturbation theory in r²SCAN+rVV10 by our DFT code, on a shifted 2×2×2 mesh, with the ions' part from the harmonic modes at Γ. One soft mode can dominate that part in a cell.", "known_error": "These weren't themselves checked against measurements. In 356 oxide cells both constants were a median 2% above those of a method in VASP, whose static constant erred by about 25% against measured oxides. That one was 1.6 to 1.8 times too high for five of nine films with much La or Zr, and only 0.4 to 0.6 of the four highest measured constants, those of Nb₂O₅, SrTa₂O₆, LaLuO₃ and a bismuth borate.", "electronic_dielectric_constant": 2.27, "static_dielectric_constant": 6.6, "mean_born_charges_e": {"K": 1.17, "Na": 1.05, "O": -1.61, "Si": 2.93}}, "run_times": ["r²SCAN+rVV10 relaxation, perturbation theory with a field and Allen–Feldman sums in our DFT code (99 atoms): 553 s on 16 vCPUs (AMD EPYC)."]}